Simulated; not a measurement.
{"formula": "Li2MoO4", "space_group": "R-3", "property": "relaxed structure and ground state", "method": {"name": "PBE0", "program": "dft", "in_general": "The crystal is relaxed with density functional theory in a plane-wave PAW code, using PBE0, a hybrid functional with a quarter of exact exchange, with spin. DFT starts from a learned potential's guess (PET-MAD or PET-OMat) where that lies near the starting structure, and from the starting structure too where the guess goes far. A few collinear magnetic orders are tried wherever a moment survives, and the relaxation keeps the starting symmetry unless such an order lowers it. All this is at 0 K, for perfectly ordered crystals, without zero-point energy, spin–orbit coupling, a Hubbard U or long-range dispersion forces. Here r²SCAN relaxes each crystal first and searches its magnetic orders. PBE0 then relaxes it again on a coarser k-mesh, and its energy is corrected to the usual mesh by the change that r²SCAN shows between the two. In HSE06, where we tested it, that leaves an error of about 2 meV per atom in an insulator, and up to 20 in a metal. Where both functionals give a crystal no moments and a gap of over 0.15 eV, and r²SCAN shows that the coarser mesh displaces its structure, that is corrected in the same way."}, "values": {"volume_Å3_per_atom": 13.56, "density_g_per_cm3": 3.04, "formation_energy_eV_per_atom": -2.203, "band_gap_eV": 6.9, "least_direct_gap_eV": 6.95, "magnetic_order": "none"}, "structure": {"cell": {"a": 14.36, "c": 9.569}, "sites": [["Li", "18f", 0.0176, 0.2109, 0.414], ["Li", "18f", 0.0207, 0.2128, 0.0851], ["Mo", "18f", 0.0171, 0.2131, 0.7496], ["O", "18f", 0.0014, 0.3264, 0.7485], ["O", "18f", 0.0848, 0.2115, 0.5975], ["O", "18f", 0.0861, 0.2127, 0.9015], ["O", "18f", 0.0983, 0.2098, 0.2496]], "relaxed_in": "PBE0", "starting_structure": "a measured one from the Crystallography Open Database", "before_relaxation": {"space_group": "R-3", "cell": {"a": 14.318, "c": 9.576}, "sites": [["Li", "18f", 0.0194, 0.2117, 0.4139], ["Li", "18f", 0.0242, 0.2136, 0.0851], ["Mo", "18f", 0.0193, 0.2151, 0.7494], ["O", "18f", 0.0019, 0.3283, 0.7487], ["O", "18f", 0.0875, 0.2138, 0.5965], ["O", "18f", 0.0889, 0.2145, 0.9019], ["O", "18f", 0.0996, 0.2098, 0.2502]]}}, "measured": ["Measured at 150 K: a = 14.318 Å and c = 9.576 Å (Yip et al., Dalton Transactions, 2009; COD 7024042). The relaxed volume is 0.5% larger. In the measured cell, the relaxed fractional coordinates put every atom within 0.05 Å of its measured place."], "notes_on_the_results": {"notes": ["Relaxed Li₂MoO₄: space group R-3, 42 atoms in the primitive cell, 13.56 Å³ per atom, 3.04 g/cm³", "Neighbours: Li1 and Li2 have 4 O at 1.94 to 2.00 Å [LiO₄ tetrahedron, angles 102 to 116°]. Mo has 4 O (1 at 1.75 and 3 at 1.76 Å) [MoO₄ tetrahedron]. O1, O2, O3 and O4 have 1 Mo at 1.75 to 1.76 Å and 2 Li at 1.94 to 2.00 Å. The shortest Li–Li distance is 3.15 Å and Li–Mo 3.21 Å.", "Formation energy: −2.203 eV per atom, from bcc Li (space group Im-3m), bcc Mo (space group Im-3m) and O₂ molecules.", "Magnetism: no moments.", "r²SCAN had relaxed the crystal to 13.42 Å³ per atom.", "Band gap (PBE0): 6.90 eV, indirect, from Γ to a point near the zone-boundary point k = (1, 0, 0). The least direct gap is 6.95 eV, at a point near k = (0.02, 0.87, 0). On this structure r²SCAN's gap is 5.00 eV, and its least direct gap is 5.04 eV. Here k is in the reciprocal axes of the conventional cell."]}, "run_times": {"this_calculation": ["The learned potential PET-MAD, first guess at the structure, which DFT may not use (42 atoms): 11 s on 4 vCPUs (AMD EPYC).", "r²SCAN single point, 3 runs (42 atoms): from 11 s (3×3×3 k-mesh, spin-polarised) to 15 s (80 k-points) on 16 vCPUs, summing to 40 s.", "r²SCAN single point (42 atoms, 2×2×2 k-mesh): 9 s on 4 vCPUs (Intel Xeon).", "r²SCAN relaxation (42 atoms, 3×3×3 k-mesh, 4 steps): 9 s on 16 vCPUs (Intel Xeon).", "PBE0 relaxation (42 atoms, 2×2×2 k-mesh, 6 steps): 77 s on 16 vCPUs (Intel Xeon).", "r²SCAN single point with band energies, 3 runs (42 atoms, 3×3×3 k-mesh): from 14 s (bands at 19 k-points) to 51 s (bands at 48 k-points) on 16 vCPUs (Intel Xeon), summing to 83 s.", "PBE0 single point with band energies (42 atoms, 3×3×3 k-mesh, bands at 2 k-points): 60 s on 16 vCPUs (AMD EPYC).", "Together these used 73 vCPU-minutes."]}}